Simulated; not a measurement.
{"formula": "C10H20F2N2O2Si2", "space_group": "P2_1/c", "property": "relaxed structure and formation energy", "method": {"name": "r²SCAN+rVV10", "program": "dft", "known_error": "On molecular and organic crystals with hydrogen in our tests, none with a Hubbard U, it put 14 formation energies 0.1 eV per atom below their measured enthalpies, and made volumes 5% too small, on average. Its competing phases and elements may have used any of our builds. Put on one zero, their energies agreed within 0.13 meV per atom in nine of ten, but about one magnetic run in fifty ended in another state."}, "notes": ["The hull is built from a list of measured and predicted phases of these elements, in the same method. Most of those were relaxed by a learned potential and then loosely by DFT, which in a few left the potential's cell as it was.", "The formation energy leaves out zero-point energy, which matters with so much hydrogen.", "The cohesive energy is relative to free atoms, and not to free molecules.", "An organic compound can lie far above the hull and still keep, since its bonds change only over high barriers.", "The groups are judged by their atoms' distances, and leave out bonds to metals.", "A label such as H1 counts that element's sites, in the structure's order.", "Our list of phases has no other structure of this formula, so none was compared.", "In a crystal of molecules, the gap in r²SCAN+rVV10 was typically 35 to 45% narrower than by G₀W₀ in our tests."], "caution": "Some of these results are doubtful; see the notes after them.", "values": {"formation_energy_eV_per_atom": -0.482, "energy_above_hull_meV_per_atom": 235, "cohesive_energy_eV_per_atom": 4.44, "band_gap_eV": 5.15, "gap_is_direct": false, "least_direct_gap_eV": 5.22, "density_g_per_cm3": 1.43, "volume_Å3_per_atom": 8.99, "magnetic_order": "none", "covalent_groups_of_non_metals_per_formula_unit": {"C10H20F2N2O2Si2": 1}, "dimensions_of_bonding": 0, "is_polar": false, "nearest_neighbours_Å": {"H–C": 1.09, "C–O": 1.25, "N–C": 1.32, "Si–F": 1.68}, "neighbours": {"N": "3 C (1 at 1.32, 1 at 1.44 and 1 at 1.45 Å)", "H1, H2, H3, H4, H5, H6, H7, H8, H9 and H10": "1 C at 1.09 to 1.10 Å", "Si": "1 F at 1.68 Å, 3 C (1 at 1.86, 1 at 1.87 and 1 at 1.91 Å) and 1 O at 2.13 Å [SiFC₃O trigonal bipyramid]", "C1": "2 H at 1.09 and 1.10 Å (107° apart), 1 N at 1.45 Å and 1 Si at 1.91 Å (N–C–Si 113°)", "C2": "1 O at 1.25 Å, 1 N at 1.32 Å (O–C–N 120°) and 1 C at 1.49 Å", "C3": "2 H at 1.10 Å (107° apart), 1 N at 1.44 Å and 1 C at 1.49 Å (N–C–C 115°)", "C4 and C5": "3 H at 1.09 to 1.10 Å and 1 Si at 1.86 to 1.87 Å", "O": "1 C at 1.25 Å and 1 Si at 2.13 Å (C–O–Si 111°)", "F": "1 Si at 1.68 Å"}, "lowest_mixture_of_other_formulas": [{"formula": "CH4", "space_group": "I-43m", "share_of_atoms": 0.526, "formation_energy_eV_per_atom": -0.258, "structure_is_from": "the Materials Project"}, {"formula": "C", "share_of_atoms": 0.158}, {"formula": "Si(NH3)2F4", "space_group": "P2_1/c", "share_of_atoms": 0.114, "formation_energy_eV_per_atom": -1.666, "structure_is_from": "the Materials Project"}, {"formula": "Si(NH3)2F4·2NH3", "space_group": "Cmce", "share_of_atoms": 0.092, "formation_energy_eV_per_atom": -1.173, "structure_is_from": "the Materials Project"}, {"formula": "SiO2", "space_group": "P3_221", "share_of_atoms": 0.066, "formation_energy_eV_per_atom": -3.055, "structure_is_from": "the Materials Project"}, {"formula": "Si2ON2", "space_group": "Cmc2_1", "share_of_atoms": 0.044, "formation_energy_eV_per_atom": -1.873, "structure_is_from": "the Materials Project"}], "energy_above_that_mixture_meV_per_atom": 235}, "structure": {"cell": {"a": 6.97, "b": 9.552, "c": 10.264, "beta": 88.34}, "sites": [["N", "4e", 0.0174, 0.0594, 0.1231], ["H", "4e", 0.0615, 0.2469, 0.2218], ["H", "4e", 0.1294, 0.0879, 0.5469], ["H", "4e", 0.1386, 0.096, 0.3039], ["H", "4e", 0.2167, 0.1731, 0.0116], ["H", "4e", 0.325, 0.4952, -0.0332], ["H", "4e", 0.363, 0.666, 0.7619], ["H", "4e", 0.3064, 0.0168, 0.079], ["H", "4e", 0.3621, 0.1026, 0.6107], ["H", "4e", 0.4681, 0.697, 0.6065], ["H", "4e", 0.5322, 0.6988, 0.2414], ["Si", "4e", 0.2122, 0.631, 0.1577], ["C", "4e", 0.0241, 0.1377, 0.2442], ["C", "4e", 0.1528, 0.5095, 0.4073], ["C", "4e", 0.1813, 0.0636, 0.0338], ["C", "4e", 0.2638, 0.468, 0.0627], ["C", "4e", 0.4135, 0.7484, 0.695], ["O", "4e", 0.2923, 0.5208, 0.3285], ["F", "4e", 0.1203, 0.7264, 0.0365]], "relaxed_in": "r²SCAN+rVV10", "before_relaxation": {"source": "a measured one from the Crystallography Open Database", "space_group": "P2_1/c", "cell": {"a": 6.623, "b": 10.362, "c": 10.821, "beta": 94.95}, "sites": [["N", "4e", 0.0316, 0.06, 0.1154], ["H", "4e", 0.1101, 0.219, 0.2155], ["H", "4e", 0.154, 0.0555, 0.5808], ["H", "4e", 0.1648, 0.0874, 0.2879], ["H", "4e", 0.238, 0.1459, 0.0181], ["H", "4e", 0.2897, 0.5411, 0.0075], ["H", "4e", 0.3025, 0.6651, 0.7897], ["H", "4e", 0.316, 0.0142, 0.0825], ["H", "4e", 0.3846, 0.029, 0.6309], ["H", "4e", 0.4405, 0.6976, 0.6795], ["H", "4e", 0.4689, 0.7229, 0.3066], ["Si", "4e", 0.1792, 0.6464, 0.1841], ["C", "4e", 0.0597, 0.1314, 0.2325], ["C", "4e", 0.1514, 0.5136, 0.4163], ["C", "4e", 0.1983, 0.0563, 0.0364], ["C", "4e", 0.2616, 0.5096, 0.0897], ["C", "4e", 0.3703, 0.7343, 0.7474], ["O", "4e", 0.2896, 0.5261, 0.3449], ["F", "4e", 0.0662, 0.7364, 0.0716]]}}, "measured": ["Measured at 120 K: a = 6.623 Å, b = 10.362 Å, c = 10.821 Å and β = 94.95° (Muhammad et al., Organometallics, 2011; COD 4063770). The relaxed volume is 7.7% smaller. In the measured cell, the relaxed fractional coordinates put the farthest atom 0.89 Å from its measured place."], "notes_on_the_results": {"notes": ["DFT reaches this structure both by itself and after a learned potential has taken the relaxation's first steps. No distortion of lower symmetry was looked for, except any that an order of spins or orbitals brings, so the crystal may be unstable against one.", "The crystal's relaxation moved far from the starting structure.", "Its volume ends 8% smaller and its cell's b ends 8% shorter than in the measured structure from which it began. The calculation leaves out thermal and zero-point expansion.", "The strongest bonds, judged by their lengths, form separate H₂₀Si₂C₁₀O₂N₂F₂ groups, and the shortest contact between those is H–H at 2.32 Å. Between atoms other than H it is N–F at 2.81 Å.", "The formation energy is relative to N₂ molecules, H₂ molecules, diamond Si, graphite, O₂ molecules and F₂ molecules.", "No moments survive from a start with parallel spins.", "The band gap is indirect, from a point near k = (0.11, 0.03, 0.5) to the zone-boundary point k = (0.5, 0, 0). The least direct gap lies at a point near k = (0.22, 0, 0.34). Here k is in the reciprocal axes of the conventional cell."]}, "run_times": {"relaxation_and_ground_state": ["The learned potential PET-MAD, first guess at the structure, which DFT may not use (76 atoms): 60 s on 4 vCPUs (AMD EPYC).", "r²SCAN+rVV10 single point, 2 runs (76 atoms, 16 k-points, spin-polarised): 11 to 31 s each on 16 vCPUs.", "r²SCAN+rVV10 relaxation, 6 runs (76 atoms): from 13 s (16 k-points, 2 steps) to 92 s (16 k-points, 16 steps) on 16 vCPUs (Intel Xeon), summing to 3.9 min.", "r²SCAN+rVV10 single point with band energies, 3 runs (76 atoms, 16 k-points): from 12 s (bands at 39 k-points) to 30 s (bands at 48 k-points) on 16 vCPUs, summing to 70 s.", "Together these used 97 vCPU-minutes."]}}